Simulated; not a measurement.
{"formula": "MgAgIn", "space_group": "P-62m", "property": "plasma frequency and Fermi velocity", "method": {"name": "r²SCAN", "program": "The DFT code and BoltzTraP2 26.3.1", "known_error": "In our tests on 28 metals, its plasma frequencies missed the measured ones by 13% in the median and were mostly too high, most of all in the magnets Fe and FeSn, at 1.7 and 2.6 times the measured."}, "notes": ["BoltzTraP2 interpolated the bands from 1568 irreducible k-points. The sums over the Fermi surface are at 300 K, without spin–orbit coupling. The plasma frequency is Drude's, unscreened. All electrons are taken to have one mean free path λ, which isn't calculated. Correlations that make electrons heavier are left out."], "caution": "The crystal's structure or ground state is in some doubt; see the notes after the results.", "values": {"plasma_frequency_eV": 6.39, "rms_fermi_velocity_1e5_m_per_s": 10.4, "resistivity_times_mean_free_path_1e-16_ohm_m2": 13.1, "lowest_plasma_frequency_eV": 5.75, "highest_plasma_frequency_eV": 7.51, "resistivity_times_mean_free_path_along_best_axis_1e-16_ohm_m2": 9.87, "resistivity_times_mean_free_path_along_worst_axis_1e-16_ohm_m2": 15.7}, "structure": {"cell": {"a": 7.973, "c": 3.321}, "sites": [["Mg", "3f", 0.2868, 0, 0], ["Ag", "1b", 0, 0, 0.5], ["Ag", "2c", "1/3", "2/3", 0], ["In", "3g", 0.6285, 0, 0.5]], "relaxed_in": "r²SCAN", "starting_structure": "a calculated one from the Alexandria database"}, "ground_state": {"method": "r²SCAN", "program": "dft", "energy_above_hull_meV_per_atom": 35, "magnetic_order": "none"}, "notes_on_the_results": {"notes": ["The plasma frequency is 5.75 eV in the ab plane and 7.51 along c, with a root mean square of 6.39. On their own k-mesh, these sums have 0.30 states per eV and atom at the Fermi level.", "The resistivity times λ is 15.7 × 10⁻¹⁶ Ω m² in the ab plane and 9.87 along c, with a harmonic mean of 13.1.", "The remaining notes are on the crystal's structure and ground state.", "The crystal lies 35 meV per atom above another structure of this formula, one from Alexandria in space group P-62m too but with its atoms arranged differently."]}, "run_times": {"this_property": ["r²SCAN single point with band energies (9 atoms, 300 k-points, bands at 56 k-points): 20 s on 4 vCPUs (AMD EPYC).", "r²SCAN single point with band energies, 9 runs (9 atoms, 300 k-points): from 13 s (bands at 132 k-points) to 31 s (bands at 660 k-points) on 16 vCPUs (AMD EPYC), summing to 3.1 min.", "BoltzTraP2, band interpolation and Boltzmann transport, 5 runs (9 atoms): from 12 s (8 bands, 56 irreducible k-points) to 32 s (8 bands, 1,568 irreducible k-points) on 4 vCPUs (Intel Xeon), summing to 84 s.", "Together these used 57 vCPU-minutes."]}}